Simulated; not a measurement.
{"material": "amorphous Ge₂₂As₁₄Se₅₃Te₁₁", "nominal_atomic_percent": {"As": 14.0, "Ge": 22.0, "Se": 53.0, "Te": 11.0}, "how_its_cells_were_made": "A learned potential (a NEP) cooled 6 melts of about 100 atoms (starting temperature 1200 K) at 0.7 K/ps, under 0.3 GPa, and another, PET-MAD, annealed them. VASP, in r²SCAN+rVV10 without spin, then relaxed each glass's atoms and volume at 0 K. The melts were cooled under a load, which was chosen to bring six trial glasses near their measured densities. So fast a quench leaves more disorder than a real glass has, and the composition may really crystallise or unmix.", "cell": "Number 4 of 6. One cell's values scatter about the glass's.", "atoms_in_the_cell": {"As": 14, "Ge": 22, "Se": 53, "Te": 11}, "structure": {"method": "A learned potential's quench, last relaxed in r²SCAN+rVV10 by our DFT code.", "cubic_cell_side_angstrom": 14.466, "positions_angstrom": {"As": [[1.64, 14.28, 3.72], [1.11, 9.02, 13.73], [4.71, 4.32, 12.84], [13.2, 3.35, 9.9], [5.59, 11.44, 3.73], [10.96, 13.88, 6.64], [10.55, 13.52, 2.59], [2.71, 1.65, 12.62], [12.55, 5.1, 2.63], [13.58, 7.46, 2.3], [3.33, 9.72, 10.65], [10.0, 6.5, 10.04], [6.04, 0.22, 12.93], [0.47, 0.73, 13.24]], "Ge": [[13.51, 5.64, 8.97], [10.88, 1.43, 11.77], [0.31, 1.23, 7.04], [6.05, 9.23, 8.43], [7.88, 0.16, 6.49], [6.81, 10.25, 0.24], [1.69, 6.56, 14.3], [5.37, 5.43, 7.42], [6.61, 3.36, 5.48], [12.32, 1.27, 0.81], [8.38, 11.94, 8.71], [8.66, 5.54, 3.05], [13.22, 6.86, 12.31], [8.43, 9.29, 11.24], [5.34, 7.8, 3.09], [2.01, 4.08, 8.4], [7.7, 3.02, 11.81], [13.63, 9.57, 5.48], [2.34, 12.43, 12.11], [10.98, 7.53, 4.76], [3.07, 10.21, 2.07], [0.7, 12.29, 6.39]], "Se": [[0.71, 10.07, 7.24], [11.89, 13.43, 0.54], [0.2, 1.7, 0.96], [2.52, 2.1, 7.19], [7.06, 9.7, 2.81], [11.24, 5.8, 8.12], [13.18, 8.91, 13.53], [6.79, 13.64, 8.33], [12.56, 0.38, 10.73], [4.17, 10.99, 12.57], [10.65, 12.56, 8.65], [7.89, 10.11, 7.26], [14.38, 13.64, 8.17], [7.41, 4.18, 7.56], [12.96, 2.65, 7.57], [4.03, 4.96, 9.32], [4.14, 8.45, 0.95], [9.26, 14.36, 12.57], [9.74, 1.5, 7.04], [6.81, 5.21, 12.01], [2.99, 14.42, 10.97], [6.53, 8.05, 10.42], [10.45, 8.85, 10.06], [11.58, 8.98, 6.53], [14.2, 0.94, 4.73], [11.6, 8.7, 2.76], [1.08, 13.0, 14.01], [2.73, 13.4, 5.7], [4.6, 4.6, 5.32], [11.92, 5.33, 4.89], [8.78, 11.68, 0.31], [14.31, 5.19, 13.66], [8.17, 3.31, 3.71], [9.6, 3.03, 10.43], [11.37, 2.79, 13.71], [7.98, 11.59, 11.02], [0.81, 10.14, 1.39], [9.14, 13.0, 5.28], [11.2, 5.69, 11.99], [10.42, 5.45, 1.48], [1.04, 3.31, 10.44], [4.37, 10.87, 8.78], [3.57, 6.43, 12.73], [4.31, 12.26, 1.83], [0.71, 5.68, 7.23], [0.31, 7.79, 4.39], [14.22, 7.5, 10.28], [5.9, 1.66, 11.01], [5.3, 7.7, 6.76], [4.23, 0.96, 14.4], [5.99, 1.06, 5.37], [8.62, 7.14, 4.82], [1.28, 11.02, 10.54]], "Te": [[6.91, 6.19, 1.2], [8.07, 1.63, 14.08], [1.31, 3.9, 3.63], [5.51, 3.72, 0.9], [2.53, 5.99, 2.3], [8.86, 8.68, 13.69], [7.94, 13.58, 1.85], [13.53, 11.93, 4.38], [3.21, 1.91, 3.23], [11.09, 1.59, 3.06], [3.53, 9.89, 4.58]]}}, "density": {"method": "The volume that VASP's r²SCAN+rVV10 gave after the learned potential's quench.", "known_error": "It was about 4% under the measured density in 32 chalcogenide glasses and films.", "g_per_cm3": 4.52}, "thermal_conductivity": {"method": "Calculated by the harmonic theory of Allen and Feldman, in r²SCAN+rVV10 without spin, by our plane-wave PAW DFT code. That relaxed the cell's atoms again at its volume, to 0.003 eV/Å, and found its force constants by perturbation theory, at 300 eV and Γ. They were interpolated to 4×4×4 wavevectors, with the long-ranged forces of the Born charges. A mode's diffusivity sums its couplings to the others by the heat flux, and we gave that sum's delta function a Gaussian's standard deviation of 0.39 meV, which is four spacings of the lower half of the modes. The modes have Bose–Einstein statistics, and the structure is frozen at every temperature. Anharmonicity, the long free paths of sound waves, any electrons' heat and a film's interfaces are left out.", "known_error": "It usually reads low, and it failed its check on changes. For about 35 chalcogenide glasses and films at room temperature, it gave a median of about 0.75 of the measured value, and 0.6 to 1.15 for eight in ten. Most bulk selenides read about 0.7, as did Ge₂Sb₂Te₅, the best-measured film, while one laboratory's films and two Te-rich glasses mostly read high. It followed the changes among bulk Ge–Ga–Se glasses, but among like tellurides it did worse than assuming none. Other temperatures are unchecked, and many such glasses soften or crystallise below 600 K.", "at_300_k_w_per_m_k": 0.139, "along_x_y_and_z_at_300_k_w_per_m_k": [0.144, 0.163, 0.111], "by_temperature_w_per_m_k": {"100 K": 0.126, "150 K": 0.133, "200 K": 0.137, "250 K": 0.138, "300 K": 0.139, "400 K": 0.14, "500 K": 0.141, "600 K": 0.141}}, "dielectric_response": {"method": "Perturbation theory in r²SCAN+rVV10 by our DFT code, on one shifted k-point, with the ions' part from the harmonic modes at Γ. One soft mode can dominate that part in a cell.", "known_error": "These weren't checked against measurements, and defect levels in a quenched cell's gap can inflate them. In 99 chalcogenide cells the electronic constant was a median 6% above that of a method in VASP, and the static one 9%.", "electronic_dielectric_constant": 7.98, "static_dielectric_constant": 11.8, "mean_born_charges_e": {"As": 1.52, "Ge": 2.36, "Se": -1.29, "Te": -0.43}}, "run_times": ["r²SCAN+rVV10 relaxation, perturbation theory with a field and Allen–Feldman sums in our DFT code (100 atoms): 1,100 s on 16 vCPUs (AMD EPYC)."]}